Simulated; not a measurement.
{"formula": "Zn4MnOS4", "space_group": "Cm", "property": "refractive index and optical absorption", "method": {"name": "r²SCAN by independent particles, moved to HSE06's gap, without excitons, local fields, phonons or spin–orbit coupling", "program": "dft", "known_error": "We have no test on magnets, and in our tests on 54 other crystals with direct gaps over 1.2 eV, it missed the refractive index measured below the gap by 3% on average."}, "notes": ["In a magnet one shift for all transitions is crude, and those within an ion's own shell, which colour many such crystals, are missing.", "The onsets share the error of HSE06's gap. In our tests on eight chalcogenides of divalent manganese, HSE06 missed the measured gap by 0.3 eV on average, and was about 1 eV too narrow in the one oxide.", "The remaining notes are on the crystal's structure and ground state.", "r²SCAN can choose the wrong magnetic order, or give one to a crystal that really has none."], "caution": "The crystal's structure or ground state is in some doubt; see the notes after the results.", "values": {"refractive_index_at_long_wavelengths": 2.29, "electronic_permittivity": 5.24, "refractive_index_at_589_nm": 2.41, "refractive_index_at_589_nm_by_polarisation": {"nearly perpendicular to the ac plane": 2.39, "at 20° from a": 2.4, "at 50° from c": 2.43}, "birefringence_at_long_wavelengths": 0.023, "birefringence_at_589_nm": 0.033, "abbe_number": null, "onset_of_direct_absorption_at_1_per_μm_eV": 2.67, "onset_above_band_gap_eV": 0.06, "onset_of_direct_absorption_at_10_per_μm_eV": 3.86, "direct_absorption_at_589_nm_per_μm": 0, "efficiency_of_an_ideal_solar_cell_0.5_μm_thick_by_direct_absorption_percent": 9.0}, "structure": {"cell": {"a": 12.325, "b": 3.707, "c": 9.156, "beta": 120.44}, "sites": [["Zn", "2a", 0, 0, 0], ["Zn", "2a", 0.1848, 0, 0.752], ["Zn", "2a", 0.372, 0, 0.5915], ["Zn", "2a", 0.6198, 0, 0.4305], ["Mn", "2a", 0.805, 0, 0.1882], ["O", "2a", 0.1954, 0, 0.5416], ["S", "2a", 0.4103, 0, 0.3638], ["S", "2a", 0.6026, 0, 0.1642], ["S", "2a", 0.7879, 0, 0.9163], ["S", "2a", 0.989, 0, 0.7397]], "relaxed_in": "r²SCAN", "starting_structure": "a calculated one, made by putting other elements into a structure from the Materials Project or the Crystallography Open Database and relaxing it with the learned potential PET-OMat"}, "ground_state": {"method": "r²SCAN", "program": "dft", "energy_above_hull_meV_per_atom": 91, "magnetic_order": "antiferromagnetic"}, "notes_on_the_results": {"notes": ["Every transition is moved up by 0.83 eV, which makes the least direct gap 2.60 eV, as in HSE06. That is also its band gap.", "The transition across r²SCAN's least direct gap is allowed: its Kane energy 2|p|²/m is 2.20 eV, as a mean over polarisations. That is summed over the 2 transitions within about 0.03 eV of the lowest.", "Some polarisation reaches 1 per μm at 2.64 eV, and at 2.80 eV all of them do, a spread of 0.17 eV. The first polarisation lies at 43° from a and the last at 45° from c, 90° apart.", "Up to 10 eV, the mean ε₂, smoothed by 0.1 eV, has a peak of 7.8 at 7.8 eV.", "The mean index rises by 0.1266 from 656 to 486 nm, for an Abbe number of 11.1, which doesn't count, since the crystal absorbs at or near those wavelengths.", "Sunlight (AM1.5G) offers 5.0 mA/cm² above the band gap of 2.60 eV, of which a film 500 nm thick on a mirror, with no reflection at its front, absorbs 4.3. With only the radiative loss of a perfect absorber with that gap, a film's efficiency would be 9.0%.", "The remaining notes are on the crystal's structure and ground state.", "Without a U, the gap in r²SCAN of a compound with moments on an open d shell can be several times too narrow."]}, "run_times": {"this_property": ["HSE06 single point with band energies (20 atoms, 36 k-points, bands at 6 k-points, spin-polarised): 94 s on 16 vCPUs (AMD EPYC).", "r²SCAN single point with independent-particle optics (20 atoms, 120 k-points, 60-point k-mesh for the optics, 175 bands, k·p interpolation between the k-points, spin-polarised): 2.2 min on 16 vCPUs (AMD EPYC).", "r²SCAN single point with independent-particle optics (20 atoms, 120 k-points, 1 k-point for the optics, 41 empty bands, spin-polarised): 2.1 min on 16 vCPUs (AMD EPYC).", "Together these used 94 vCPU-minutes."]}}